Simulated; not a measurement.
{"formula": "Ti2FeGa2", "space_group": "I4_1/amd", "property": "optical response and colour of a metal", "method": {"name": "r²SCAN", "program": "dft", "known_error": "In our tests on 21 metals, its reflectance near 633 nm missed the measured one by 4 percentage points in the median, but by 19 to 28 in copper, TiN and AuAl₂, and in an earlier test by 38 in VN."}, "notes": ["The spectrum is that of independent particles, without local fields or spin–orbit coupling. The free electrons' damping isn't calculated, but taken as 0.1 eV. The transitions between bands are smeared by 0.1 eV, and their lifetimes, which would smooth peaks and dips, are left out.", "A reflectance is a flat surface's at normal incidence, and the colour is that of its mirror reflection in daylight. They and ε are means over polarisations. The film is free-standing and has that mean ε, and the sunlight is AM1.5G. The sphere is far smaller than the wavelength, and a value for a range is a mean over photon energy.", "These are the figures of the magnetic order that is given, and can change much with that order. The plasma energy and colour can be far off if the moments are false.", "The remaining notes are on the crystal's structure and ground state.", "r²SCAN puts the magnetic metals Cr, Fe and Co too low in energy beside many of their compounds, so one that has been made can seem unstable, most of all where that element is among its competing phases."], "caution": "Some of these results are doubtful; see the notes after them.", "values": {"unscreened_plasma_energy_of_free_electrons_eV": null, "polarisation_of_plasmon_and_onset": "none, as they are those of the mean ε", "lowest_plasmon_eV": null, "interband_onset_eV": null, "reflectance_percent": {"450 nm": 53, "550 nm": 55, "633 nm": 59, "650 nm": 59}, "permittivity_at_633_nm": {"ε1": 2.5, "ε2": 30}, "interband_ε2": {"0.5 eV": 26, "0.75 eV": 35, "1 eV": 39, "1.25 eV": 41, "1.5 eV": 33, "2 eV": 29, "3 eV": 19, "5 eV": 8.6}, "colour_CIELAB": {"L*": 80, "a*": 2, "b*": 3, "C*": 4}, "sunlight_absorbed_by_an_opaque_piece_percent": 43, "daylight_through_a_10_nm_film_percent": 19, "width_of_hyperbolic_range_eV": 0.0, "absorption_of_a_small_sphere_in_water_um2_per_um3": {"400 to 700 nm": 12, "700 to 1350 nm": 3.1}, "mean_interband_ε2_from_800_to_2500_nm": 37}, "structure": {"origin_choice": 2, "cell": {"a": 4.084, "c": 18.213}, "sites": [["Ti", "8e", 0, 0.25, 0.0543], ["Fe", "4a", 0, 0.75, 0.125], ["Ga", "8e", 0, 0.25, 0.2007]], "relaxed_in": "r²SCAN", "starting_structure": "a calculated one from the Alexandria database"}, "ground_state": {"method": "r²SCAN", "program": "dft", "energy_above_hull_meV_per_atom": 75, "magnetic_order": "ferrimagnetic", "kind_of_order_is_decided_in_this_method": false}, "notes_on_the_results": {"notes": ["In this method it is a semimetal, whose few free carriers depend on how the Fermi level is smeared. Their plasma energy comes out about 1.3 eV (1.4 across c and 1.0 along c), which is too rough to count as a value, and the plasmon gets none either.", "Up to 8 eV, the mean ε₂ of the transitions between bands has local peaks of 44 at 1.2 eV and 9.9 at 6.2 eV. It is already over 1 at 0.3 eV, the lowest energy that is looked at, so no onset is given.", "At 633 nm, by axis, ε is −2.3 + 31i across c and 12 + 28i along c. Depending on the polarisation, it reflects 62% across c and 55% along c, a contrast of 7 points.", "The absorption of a small sphere of it in water has no strong, clear peak between 0.5 and 5 eV, but rises to 59 μm² per μm³ by 5 eV. The sphere's plasmon needs ε₁ near −3.5 and a small ε₂.", "From 1.90 eV to 2.94 eV, ε₁ is negative for one polarisation and positive for another, and that is the widest of several such stretches. But to count as hyperbolic it has to be larger in size than ε₂ in both, and no such range is 0.05 eV wide. Within that stretch it comes nearest at 2.08 eV, where ε is −3.9 + 25i across c and 8.1 + 26i along c.", "The remaining notes are on the crystal's structure and ground state.", "The magnetic order is undecided, since the lowest states are too close to rank with confidence. DFT often gives a metal weak moments that the real one lacks, so this one's may not be real."]}, "run_times": {"this_property": ["r²SCAN single point with independent-particle optics (10 atoms, 576 k-points, 145 bands, k·p interpolation between the k-points, spin-polarised): 2.9 min on 4 vCPUs (AMD EPYC)."]}}